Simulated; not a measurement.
{"property": "capture of carriers at a defect's level", "host": "wurtzite GaN", "formula": "GaN", "space_group": "P6_3mc", "defect": "Ca on a site of Ga next to an interstitial F", "symbol": "Ca_Ga–F_i", "level": "(+1/0)", "series": ["Capture at the levels of Ca_Ga–F_i in wurtzite GaN", "Capture at the (+1/0) level of Ca_Ga in wurtzite GaN, alone and with a neighbouring defect", "Capture at the (+1/0) level of F_i in wurtzite GaN, alone and with a neighbouring defect"], "method": "Every value is calculated by DFT, and not measured, in our plane-wave PAW DFT code. Each is under its method's name: the screened hybrid HSE06; DD-r²SCAN, which is r²SCAN with a share of 1/ε∞ = 0.184 of unscreened exact exchange; the middle-range hybrid HISS; or plain r²SCAN, whose gap is too narrow. The cell has 156 sites, on r²SCAN's lattice, with one mean-value k-point and smooth cutoffs centred on 510 eV (HSE06 and HISS) and 570 eV (DD-r²SCAN and r²SCAN). Each charge's start came from a search of many sites, shapes and spins in r²SCAN and HSE06, on an earlier build. HSE06 relaxed those starts. To find two states that a downhill path joins, one charge's structure is then given the other charge and relaxed. Each method relaxed both states at those spins, and followed each along the line through the minima, with closed shells kept unpolarised. Lower electronic states were searched for at both minima's structures, and not at the other points. The points take a looser SCF tolerance than the default, which moved a test's energy by under 0.2 meV. Where the carrier leaves its orbital on the defect, the difference of the two curves is extended as a straight line. Levels have Kumagai and Oba's correction (Phys. Rev. B 89, 195205), and count from that method's own band edges. The ions beyond the cell are added, as a second vibration that a point charge displaces, to the relaxation energies, Huang–Rhys factors, light, barriers and cross-sections. Cross-sections follow Alkauskas, Yan and Van de Walle (Phys. Rev. B 90, 075202), on each method's anharmonic curves. All take HSE06's electron–phonon coupling with the bands within 26 meV of the edge, uncorrected for the cell's charge, and a point charge's Sommerfeld factor at HSE06's harmonic mean mass. That analysis is by our own code. There is no spin–orbit coupling, dispersion term, vibrational entropy or narrowing of the gap by vibrations.", "lab_check": {"result": "This kind missed most of the marks that were set before it was compared with measurements. Only its levels passed. The figures are HSE06's, mostly for Si, Ge and GaN, and no gate oxide or silicon nitride was checked.", "levels": "Passed in HSE06 and DD-r²SCAN, and missed in the other two. 55 of 57 were found, and missed by 0.13 eV on average (10% of the gap), and by up to 0.67. DD-r²SCAN's missed by 0.13, HISS's by 0.18 and r²SCAN's by 0.28. Differences within a host missed by 0.14 eV, which is 90% of their mean size, though those over 0.2 eV had the right sign in 93% of pairs. The only three in oxides (Ga₂O₃ and ZnO) were all about 0.4 eV too shallow (34 to 71% of their depth). HSE06's gaps of GaN and AlN are 8% too narrow, and the other hybrids' 5 to 16% too wide. Oxides' gaps may be further off.", "relaxation_energies": "Missed. 20 were too large by 0.17 eV on average (53% of the measured mean), as an offset and not a factor, and the other hybrids' were larger still. In GaN about 0.07 eV of that comes from how the measured ones are defined. Changes within a host were good to 28%, and those over 0.1 eV had the right sign in 96% of pairs. Ten phonon energies were 37% too low, largely as they leave out the ions beyond the cell.", "light": "Missed. All 16 energies were too low, by 0.45 eV on average (17%; DD-r²SCAN's missed by 12% and HISS's by 11%) and by up to 1.3 in ZnO, though changes over 0.2 eV within a host all had the right sign. Ten widths in GaN were within 11% on average, but their order was unreliable.", "cross_sections": "Missed badly. 30 of 44 got a value. The 16 that release under three times their relaxation energy were off by a median factor of 10, and by up to 10⁵. The other 14 were off by a median factor of about 6,000, and by up to 10¹⁰ or more, nearly all too low, as were all 7 at attractive centres.", "barriers": "Missed. The cross-sections' own had a value for only 11, which missed by 0.02 eV on average, or as much as their size. Of the 16 classical barriers on the curves, 8 were under 0.1 eV, and the rest were 0.12 to 2.3 eV. So a high barrier or a small cross-section here doesn't show that the real capture is slow."}, "known_error": "A random sample, of 69 levels of 25 defects, was repeated in HSE06 in a cell about twice as large, at one k-point. In gaps over 2 eV the levels moved by 0.3% of the gap on average, the relaxation energies by 1.5% of their mean and the barriers by 5% of theirs. In narrower gaps those were 1.3%, 7% and 27%, the last mostly in a few cases. Cross-sections typically moved under twofold, but at worst by over 10⁵ (in Ge). By the later, fuller set of those repeats, about one in nine distances between the minima, and one in seven Huang–Rhys factors, moved by 10% or more. Searching 26 crossings in all coordinates changed their barriers by about 20% of their mean, and lowered 5 by over 0.1 eV. In a small cell, VASP's HSE06 repeated 172 sums of the two relaxation energies to 0.3% of their mean in the wider gaps, and to 0.5% in the narrower. In one more it ended in another electronic state, and was 55% higher. A barrier that rests on an extended curve is rough. Searching 61 defects again, with three times the random moves, found a lower state at 7 of their 183 stable charges (4%).", "definitions": "Q is the mass-weighted distance along the straight line from the higher charge's minimum (x = 0) to the lower's (x = 1). A charge's relaxation energy is its energy at the other's structure above its own minimum. Its phonon energy is from the cell's curvature along Q about that minimum, and its Huang–Rhys factor counts the phonons in its relaxation. A barrier on the curves is the least classical energy at which the two states meet, with the carrier at its band's edge. Tunnelling or a crossing off the line can make a real activation energy far lower, and a repulsive centre's field adds to it. Marcus's is (released − λ)²/4λ, for the mean relaxation energy λ, where the two are within twofold. A capture is inverted if it releases more than the final charge's relaxation energy. Light's energies are vertical ones, between the level and that band's edge. They're given where they lie in the gap and both charges keep the carrier on the defect, and don't show that it glows. A width is at half height, for a Gaussian. It takes one vibration along the line for all those in the cell, and so is narrower than they would give wherever soft and stiff ones both take part. A cross-section is for direct capture by many phonons alone, into one final structure, and is the coefficient over √(3kT/m), with the density-of-states mass. It leaves out capture through excited or hydrogen-like states, other vibrations, Auger capture and light, so a real one can be far larger. The carrier is taken to be in its band, though many oxides trap holes by themselves. A host's atom between the sites, with an empty site beside it, has sometimes just swung aside by about 1 Å, with its bonds whole. A small v is a vacancy.", "notes_with_values_in_HSE06_unless_they_name_another_method": ["Some of these results are doubtful; see the notes after them."], "band_gap_eV": {"HSE06": 3.21, "DD-r²SCAN": 3.69, "HISS": 4.06, "r²SCAN": 2.36}, "level_above_valence_band_eV": {"HSE06": 0.38, "DD-r²SCAN": 0.32, "HISS": 0.61, "r²SCAN": -0.39}, "distance_between_the_minima_u½Å": {"HSE06": 11.28, "DD-r²SCAN": 11.18, "HISS": 11.13, "r²SCAN": 11.34}, "longest_move_of_an_atom_Å": {"HSE06": 1.48, "DD-r²SCAN": 1.48, "HISS": 1.48, "r²SCAN": 1.53}, "part_of_each_relaxation_energy_from_ions_beyond_the_cell_eV": 0.14, "states": [{"charge": 1, "net_spin_μB": 1, "structure_in_HSE06": "One F lies between the sites, with 1 N at 1.45 Å and 1 Ca at 2.08 Å. One Ca lies between the sites, with 1 F at 2.08 Å, 6 N at 2.19 to 2.80 Å and 2 Ga at 2.62 Å. Those two atoms are 2.08 Å apart.", "relaxation_energy_eV": {"HSE06": 0.6, "DD-r²SCAN": 0.33, "HISS": 0.81}, "phonon_energy_meV": {"HSE06": 32, "DD-r²SCAN": 32, "HISS": 33}, "Huang_Rhys_factor": {"HSE06": 16.0, "DD-r²SCAN": 7.3, "HISS": 22.0}}, {"charge": 0, "net_spin_μB": 2, "structure_in_HSE06": "One F lies between the sites, with 1 Ca at 2.03 Å, 4 Ga at 2.07 to 2.64 Å and 6 N at 2.27 to 2.61 Å. One Ca lies 0.45 Å from a 4-fold site of Ga, with 1 F at 2.03 Å and 5 N at 2.17 to 2.81 Å. Those two atoms are 2.03 Å apart.", "relaxation_is_a_rough_one_from_an_extended_curve_in": "HSE06, DD-r²SCAN and HISS", "relaxation_energy_eV": {"HSE06": 4.42, "DD-r²SCAN": 4.36, "HISS": 4.77}, "phonon_energy_meV": {"HSE06": 36, "DD-r²SCAN": 36, "HISS": 36}, "Huang_Rhys_factor": {"HSE06": 120.0, "DD-r²SCAN": 120.0, "HISS": 130.0}}], "electron_capture": {"reaction": "Ca_Ga–F_i(+1) + e⁻ → Ca_Ga–F_i(0)", "centre": "attractive", "energy_released_eV": {"HSE06": 2.83, "DD-r²SCAN": 3.37, "HISS": 3.45, "r²SCAN": 2.76}, "barrier_rests_on_an_extended_curve_in": "HSE06", "no_cross_section": "No usable electron–phonon coupling was obtained."}, "hole_capture": {"reaction": "Ca_Ga–F_i(0) + h⁺ → Ca_Ga–F_i(+1)", "centre": "neutral", "energy_released_eV": {"HSE06": 0.38, "DD-r²SCAN": 0.32, "HISS": 0.61, "r²SCAN": -0.39}, "barrier_on_the_curves_eV": {"HSE06": "not found, as too few points count", "DD-r²SCAN": 0.0, "HISS": "not found, as too few points count"}, "no_cross_section": "No usable electron–phonon coupling was obtained."}, "agreement_between_methods": {"the_level_lies": {"in the gap's lower half": "HSE06, DD-r²SCAN and HISS", "outside the gap": "r²SCAN"}, "the_electron's_capture_is": {"not inverted": "HSE06, DD-r²SCAN and HISS"}, "the_hole's_capture_is": {"not inverted": "HSE06, DD-r²SCAN and HISS"}, "range_of_λ_among_the_hybrids_as_percent_of_its_mean": 18}, "atoms_in_HSE06": {"orbital_that_takes_the_carrier": "By Löwdin's projections at x = 0.4 and one k-point, which can make like atoms differ, it has 64% on N1 (mostly p) and 17% on F1 (mostly p), and 3% on the half of the atoms that is furthest from the defect.", "bonds_and_near_distances_that_change_most_Å_from_+1_to_0": ["N6–Ca1 2.751 → 3.989", "N5–Ca1 2.743 → 3.973", "N1–Ca1 3.477 → 2.338", "N8–Ca1 3.762 → 2.681", "N1–F1 1.452 → 2.476", "N7–Ca1 2.800 → 3.670"], "columns": "atom | place at x = 0, in Å from the defect's middle | move to x = 1, in Å | moments at x = 0 and 1, in μB | Bader charges likewise", "nearest_atoms": ["F1 | 0.00 -1.02 -0.20 | -1.28 0.09 0.75 | 0.01 0.09 | -0.52 -0.82", "Ca1 | 0.00 1.02 0.20 | 0.06 -1.02 -0.87 | 0.05 0.07 | 1.46 1.50", "N1 | 0.00 -2.26 -0.96 | 0.03 -0.05 -0.08 | 0.00 0.70 | -0.79 -1.28", "N2 | 1.85 1.09 -0.96 | 0.06 0.00 0.00 | 0.01 0.01 | -1.72 -1.75", "N3 | -1.85 1.09 -0.96 | 0.01 0.00 -0.04 | 0.01 0.01 | -1.72 -1.73", "N4 | -0.01 -0.02 2.21 | 0.06 0.03 -0.07 | 0.69 0.70 | -1.29 -1.25", "Ga1 | -1.77 2.88 -0.31 | 0.14 -0.09 0.06 | 0.00 0.00 | 1.65 1.69", "N5 | 1.58 2.70 1.68 | 0.03 0.07 0.04 | 0.00 0.00 | -1.70 -1.69", "N6 | -1.59 2.71 1.68 | 0.00 0.03 0.03 | 0.00 0.00 | -1.70 -1.69", "N7 | 0.00 3.62 -0.85 | 0.01 0.05 -0.01 | 0.00 0.00 | -1.69 -1.69", "N8 | 0.00 -0.01 -3.42 | 0.01 0.00 0.07 | 0.00 0.01 | -1.67 -1.70"]}, "curves_in_HSE06": {"columns": "x | Q in u½Å | the cell's energy in eV above its own minimum, of Ca_Ga–F_i(+1) | of Ca_Ga–F_i(0). Brackets mark a point that the curve leaves out, as one charge's electrons are changing their state there or before it, and a dash one that wasn't obtained.", "points": ["-0.48 | -5.36 | 2.620 | (5.935)", "-0.33 | -3.69 | 1.355 | (4.683)", "-0.20 | -2.22 | 0.554 | (3.888)", "-0.09 | -0.97 | 0.120 | (3.456)", "0.00 | 0.00 | 0.000 | (3.332)", "0.10 | 1.13 | 0.185 | (3.358)", "0.20 | 2.26 | 0.742 | 2.993", "0.30 | 3.38 | 1.548 | 2.803", "0.40 | 4.51 | 2.336 | 2.718", "0.50 | 5.64 | (2.695) | 2.533", "0.60 | 6.77 | (2.311) | 2.102", "0.70 | 7.90 | (1.706) | 1.444", "0.80 | 9.02 | (1.078) | 0.735", "0.90 | 10.15 | (0.616) | 0.199", "1.00 | 11.28 | (0.454) | 0.000", "1.09 | 12.24 | (0.610) | 0.154", "1.17 | 13.17 | (1.049) | 0.606", "1.25 | 14.14 | (1.832) | 1.411", "1.34 | 15.12 | (3.016) | 2.625"]}, "host_crystal": {"primitive_cell_Å": ["3.1839 0.0000 0.0000", "-1.5920 2.7574 0.0000", "0.0000 0.0000 5.1846"], "supercell_matrix": [[3, -1, 1], [-2, -3, 2], [1, -2, -2]], "nearest_image_Å": 12.6, "means_over_directions_in_r²SCAN": {"optical_permittivity": 5.43, "static_permittivity": 9.95, "mean_longitudinal_optical_phonon_meV": 91}, "masses_of_one_band_and_valley_in_HSE06": {"electron": {"density_of_states": 0.2, "harmonic_mean": 0.2}, "hole": {"density_of_states": 1.4, "harmonic_mean": 0.51}}}, "notes_on_the_results": {"notes_with_values_in_HSE06_unless_they_name_another_method": ["In Ca_Ga–F_i(+1), Ca has left its site.", "The search for starts, in HSE06 or r²SCAN, met a state well under its own lowest Ca_Ga–F_i(+1), at this charge or another, in which the host had rearranged further or another defect had formed. That state wasn't taken as a start.", "In the search for starts Ca_Ga–F_i(+1) had another spin within 0.1 eV, so its spin is undecided.", "This Ca_Ga–F_i(0) lies 0.04 eV above the lowest that was found at that charge. The level between the two charges' lowest states is at 0.34 eV from the valence band's edge.", "The search for starts, in HSE06 or r²SCAN, met a state a little under its own lowest Ca_Ga–F_i(0), at this charge or another, in which the host had rearranged further or another defect had formed. That state wasn't taken as a start.", "In the search for starts Ca_Ga–F_i(0) had another spin within 0.1 eV, so its spin is undecided.", "In HSE06 the curves leave out one or more points at or between the minima, from where the energy or slope breaks from their trend, so barriers beyond that are less sure.", "In HSE06 and HISS an atom moves by over 0.6 Å, so one straight vibration describes the change only roughly.", "In DD-r²SCAN a curve has a hump between the minima, so the straight line is a poor path, and its barriers, phonon energies and cross-sections may be far off.", "In HISS the carrier changes its orbital on the defect between the minima. The curves keep to one orbital, so barriers beyond that change are less sure.", "In r²SCAN the level lies outside the gap, so one of the two charges would give up its carrier to a band.", "In r²SCAN the two states didn't keep one localised orbital and their own minima along the line, so there are no curves."]}, "run_times": ["HSE06 relaxation and search for lower electronic states in our DFT code, 3 runs (157 atoms): 27 to 45 s each on one H100.", "HSE06 in our DFT code: both charges' relaxations, the points of both curves, and the searches for lower electronic states (157 atoms): 547 s on one H100.", "HSE06 relaxation of the perfect supercell, and band edges in the primitive cell, in our DFT code (156 atoms): 16 s on one H200.", "DD-r²SCAN in our DFT code: both charges' relaxations, the points of both curves, and the searches for lower electronic states (157 atoms): 457 s on one H100.", "DD-r²SCAN relaxation of the perfect supercell, and band edges in the primitive cell, in our DFT code (156 atoms): 23 s on one H200.", "HISS in our DFT code: both charges' relaxations, the points of both curves, and the searches for lower electronic states (157 atoms): 519 s on one H100.", "HISS relaxation of the perfect supercell, and band edges in the primitive cell, in our DFT code (156 atoms): 27 s on one H200.", "r²SCAN in our DFT code: both charges' relaxations, the points of both curves, and the searches for lower electronic states (157 atoms): 1,702 s on 32 vCPUs (Intel Xeon 6975P-C).", "r²SCAN relaxation of the perfect supercell, and band edges in the primitive cell, in our DFT code (156 atoms): 24 s on 32 vCPUs (AMD EPYC)."]}